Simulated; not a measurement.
{"series": "Ions by the loss of PH3 from BMeₙ(PH3), in the gas", "what_changes": "the number of Me ligands, n", "about": "These values are gathered from the members' own records, and the series may have further members that aren't given here. A pair of members is compared in the methods that have both. The methods disagree on it if two put it in opposite orders, each by more than any stated margin, and it's otherwise too close to tell if one is within that margin. Signs are counted likewise. A percentage is null where the mean size is within the margin. Agreement between methods doesn't show that they're right.", "quantities": [{"quantity": "the threshold at 0 K of dissociative ionisation, in eV", "methods_and_checks": ["A threshold is the least energy that an electron has to bring for the parts at rest, with no barrier or resonance calculated, and a negative one means that the step gives out energy. Single points in PySCF, in a triple-zeta basis with diffuse functions (quadruple zeta for CCSD(T)), on ωB97X-D3(BJ) structures, with a shared spin–orbit shift and, unless the value is vertical, zero-point energy. A member may never have been made. Each ion has the lowest form that any start reached. Other isomers weren't searched for, and may lie lower. The check that follows covers only the members that are marked as within it. On 16 measured thresholds of dissociative ionisation (of halomethanes, three hydrides and three carbonyls), ωB97M-V is off by a mean of 0.25 eV (2.1%), which passes the limit of 3% that was set beforehand, as do its trends."], "members": [{"member": "e⁻ + B(PH3) → B⁺ + PH3 + 2 e⁻", "note": "The methods disagree on the spin of B(PH3): the quartet is lower in r²SCAN-D4, by up to 0.05 eV. The relaxed B(PH3) is taken as the doublet in every method.", "ωB97M-V": 8.63, "PBE0-D3(BJ)": 9.34, "r²SCAN-D4": 9.51, "B2GP-PLYP-D3(BJ)": 8.86, "CCSD(T)": 8.61}, {"member": "e⁻ + BMe(PH3) → BMe⁺ + PH3 + 2 e⁻", "note": "The singlet of BMe(PH3) lies too close to its triplet to be sure of its spin.", "ωB97M-V": 8.79, "PBE0-D3(BJ)": 9.21, "r²SCAN-D4": 9.19, "B2GP-PLYP-D3(BJ)": 8.85, "CCSD(T)": 8.88}, {"member": "e⁻ + BMe2(PH3) → BMe2⁺ + PH3 + 2 e⁻", "ωB97M-V": 6.73, "PBE0-D3(BJ)": 7.14, "r²SCAN-D4": 7.12, "B2GP-PLYP-D3(BJ)": 6.89, "CCSD(T)": 6.95}, {"member": "e⁻ + BMe3(PH3) → BMe3⁺ + PH3 + 2 e⁻", "ωB97M-V": 9.77, "PBE0-D3(BJ)": 9.76, "r²SCAN-D4": 9.55, "B2GP-PLYP-D3(BJ)": 9.86, "CCSD(T)": 10.01}], "agreement": {"margin": 0.05, "all methods": {"on_each_member's_sign": {"agree": 4, "disagree": 0}, "on_each_pair's_order": {"agree": 4, "disagree": 1, "too_close_to_tell": 1}}, "PBE0-D3(BJ) against ωB97M-V": {"on_each_member's_sign": {"agree": 4, "disagree": 0}, "on_each_pair's_order": {"agree": 5, "disagree": 1}, "mean_difference": 0.383, "mean_absolute_difference_as_percent_of_the_mean_size": 4.6, "mean_absolute_difference_in_changes_between_members_as_percent_of_their_mean_size": 23.4}, "r²SCAN-D4 against ωB97M-V": {"on_each_member's_sign": {"agree": 4, "disagree": 0}, "on_each_pair's_order": {"agree": 4, "disagree": 1, "too_close_to_tell": 1}, "mean_difference": 0.363, "mean_absolute_difference_as_percent_of_the_mean_size": 5.6, "mean_absolute_difference_in_changes_between_members_as_percent_of_their_mean_size": 35.7}, "B2GP-PLYP-D3(BJ) against ωB97M-V": {"on_each_member's_sign": {"agree": 4, "disagree": 0}, "on_each_pair's_order": {"agree": 5, "disagree": 0, "too_close_to_tell": 1}, "mean_difference": 0.135, "mean_absolute_difference_as_percent_of_the_mean_size": 1.6, "mean_absolute_difference_in_changes_between_members_as_percent_of_their_mean_size": 6.2}, "CCSD(T) against ωB97M-V": {"on_each_member's_sign": {"agree": 4, "disagree": 0}, "on_each_pair's_order": {"agree": 6, "disagree": 0}, "mean_difference": 0.133, "mean_absolute_difference_as_percent_of_the_mean_size": 1.7, "mean_absolute_difference_in_changes_between_members_as_percent_of_their_mean_size": 9.8}}}, {"quantity": "the threshold at 0 K of dissociative attachment, with the electron on what remains, in eV", "methods_and_checks": ["A threshold is the least energy that an electron has to bring for the parts at rest, with no barrier or resonance calculated, and a negative one means that the step gives out energy. Single points in PySCF, in a triple-zeta basis with diffuse functions (quadruple zeta for CCSD(T)), on ωB97X-D3(BJ) structures, with a shared spin–orbit shift and, unless the value is vertical, zero-point energy. A member may never have been made. Each ion has the lowest form that any start reached. Other isomers weren't searched for, and may lie lower. Thresholds of attachment aren't checked against measurements."], "members": [{"member": "e⁻ + B(PH3) → B⁻ + PH3", "note": "The methods disagree on the spin of B(PH3): the quartet is lower in r²SCAN-D4, by up to 0.05 eV. The relaxed B(PH3) is taken as the doublet in every method.", "ωB97M-V": 0.06, "PBE0-D3(BJ)": 0.23, "r²SCAN-D4": 0.18, "B2GP-PLYP-D3(BJ)": 0.18, "CCSD(T)": 0.12}, {"member": "e⁻ + BMe2(PH3) → BMe2⁻ + PH3", "ωB97M-V": 0.81, "PBE0-D3(BJ)": 1.18, "r²SCAN-D4": 1.16, "B2GP-PLYP-D3(BJ)": 0.94, "CCSD(T)": 0.72}], "agreement": {"margin": 0.05, "all methods": {"on_each_member's_sign": {"agree": 2, "disagree": 0}, "on_each_pair's_order": {"agree": 1, "disagree": 0}}, "PBE0-D3(BJ) against ωB97M-V": {"on_each_member's_sign": {"agree": 2, "disagree": 0}, "on_each_pair's_order": {"agree": 1, "disagree": 0}, "mean_difference": 0.27, "mean_absolute_difference_as_percent_of_the_mean_size": 62.1, "mean_absolute_difference_in_changes_between_members_as_percent_of_their_mean_size": 26.7}, "r²SCAN-D4 against ωB97M-V": {"on_each_member's_sign": {"agree": 2, "disagree": 0}, "on_each_pair's_order": {"agree": 1, "disagree": 0}, "mean_difference": 0.235, "mean_absolute_difference_as_percent_of_the_mean_size": 54.0, "mean_absolute_difference_in_changes_between_members_as_percent_of_their_mean_size": 30.7}, "B2GP-PLYP-D3(BJ) against ωB97M-V": {"on_each_member's_sign": {"agree": 2, "disagree": 0}, "on_each_pair's_order": {"agree": 1, "disagree": 0}, "mean_difference": 0.125, "mean_absolute_difference_as_percent_of_the_mean_size": 28.7, "mean_absolute_difference_in_changes_between_members_as_percent_of_their_mean_size": 1.3}, "CCSD(T) against ωB97M-V": {"on_each_member's_sign": {"agree": 2, "disagree": 0}, "on_each_pair's_order": {"agree": 1, "disagree": 0}, "mean_difference": -0.015, "mean_absolute_difference_as_percent_of_the_mean_size": 17.2, "mean_absolute_difference_in_changes_between_members_as_percent_of_their_mean_size": 20.0}}}]}